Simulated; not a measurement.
{"formula": "Nb6InBi", "space_group": "Pm-3", "property": "magnetic moments under pressure", "method": {"name": "r²SCAN, from cells of slightly less and more volume with the shape and atoms relaxed, at 0 K", "program": "dft", "known_error": "In our tests of r²SCAN on three strongly magnetic metals, the net moment's fall with pressure was within 12% of the measured one in two of them, but three times too small in YFe₂, and in 29 crystals whose d ln m/d ln V was 1 or more, another meta-GGA found no magnetic order in half, and typically differed by a factor of two in the rest."}, "notes": ["The values leave out spin–orbit coupling."], "caution": "The crystal's structure or ground state is in some doubt; see the notes after the results.", "values": {"log_moment_slope_with_log_volume": 4.8, "hydrostatic_bulk_modulus_GPa": 163}, "structure": {"cell": {"a": 5.335}, "sites": [["Nb", "6f", 0.2496, 0, 0.5], ["In", "1a", 0, 0, 0], ["Bi", "1b", 0.5, 0.5, 0.5]], "relaxed_in": "r²SCAN", "starting_structure": "a calculated one, made by putting other elements into a structure from the Materials Project or the Crystallography Open Database and relaxing it with the learned potential PET-OMat"}, "ground_state": {"method": "r²SCAN", "program": "dft", "energy_above_hull_meV_per_atom": 22, "magnetic_order": "ferromagnetic", "kind_of_order_is_decided_in_this_method": false}, "notes_on_the_results": {"notes": ["With 2% less and more volume (steps of 0.02 in ln V), and the shape and atoms relaxed, in the same magnetic order, the pressure changes by +3.39 and −3.12 GPa, which is a bulk modulus of 163 GPa.", "The integral of the spin density's size, which is 0.07 μB per atom, changes by −11.18% when squeezed and by +8.03% when stretched, so d ln m/d ln V is 4.80. The net moment changes by −0.061 and +0.044 μB per formula unit.", "The remaining notes are on the crystal's structure and ground state.", "The magnetic order is undecided, since the lowest states are too close to rank with confidence. DFT often gives a metal weak moments that the real one lacks, so this one's may not be real."]}, "run_times": {"this_property": ["r²SCAN relaxation in a fixed cell, 3 runs (8 atoms, 9×9×9 k-mesh, spin-polarised): from 16 s to 19 s (both of those: 4 steps) on 16 vCPUs (AMD EPYC), summing to 53 s."]}}